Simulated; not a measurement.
{"formula": "RbLiPbBr4", "space_group": "P2_1/m", "property": "band gap", "method": {"name": "HSE06, without phonons or spin–orbit coupling, but for the values that name the coupling", "program": "dft", "known_error": "In our tests on ten halides of Tl or Pb, HSE06 without spin–orbit coupling missed the measured gap by 0.3 eV on average, either way."}, "notes": ["HSE06's band edges were sought on its k-mesh, at points where the ground state's bands lie at or near their edges, and where its own levels pointed to a narrower gap. So a place that symmetry doesn't fix is usually taken from those bands, and is only rough.", "The change that spin–orbit coupling makes to the gap is from HSE06 made self-consistent with it.", "If this is a halide perovskite, its gap with the coupling is far too narrow: in our tests by 0.5 eV with germanium, and in static cubic cells by 1.1 to 2.1 with tin and 1.5 with lead.", "Coordinates of k are in the reciprocal axes of the conventional cell."], "structure": {"cell": {"a": 6.964, "b": 7.247, "c": 9.237, "beta": 109.35}, "sites": [["Rb", "2e", 0.251, 0.25, 0.4401], ["Li", "2e", 0.7218, 0.25, 0.8155], ["Pb", "2e", 0.2707, 0.25, 0.9448], ["Br", "2e", 0.9198, 0.25, 0.6415], ["Br", "2e", 0.9374, 0.25, 0.0836], ["Br", "4f", 0.4782, 0.5071, 0.7747]], "relaxed_in": "r²SCAN+rVV10", "starting_structure": "a calculated one from the Alexandria database"}, "values": {"band_gap_eV": 4.31, "gap_type": "indirect", "valence_top_at": "near k = (0, 0.29, 0.5)", "conduction_bottom_at": "near k = (0.48, 0.35, 0.01)", "least_direct_gap_eV": 4.38, "least_direct_gap_at": "near k = (0, 0.33, 0.5)", "band_gap_with_spin_orbit_eV": 3.65, "least_direct_gap_with_spin_orbit_eV": 3.71}, "ground_state": {"method": "r²SCAN+rVV10", "program": "dft", "energy_above_hull_meV_per_atom": 34, "band_gap_eV": 3.79, "band_gap_with_spin_orbit_eV": 3.14, "magnetic_order": "none"}, "run_times": {"this_property": ["HSE06 single point with band energies, 2 runs (14 atoms): 19 s (12 k-points, bands at 4 k-points) and 32 s (18 k-points, bands at 8 k-points) on 16 vCPUs (Intel Xeon).", "HSE06+SOC single point with band energies (14 atoms, 12 k-points, bands at 4 k-points): 1.9 min on 16 vCPUs (Intel Xeon).", "Together these used 44 vCPU-minutes."]}}